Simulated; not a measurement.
{"material": "amorphous Hf₆₀La₃₃Sc₇ oxide", "family": "amorphous high-κ oxides", "design": {"base": "Hf", "second": "La", "second_percent": 33, "third": "Sc", "third_percent": 7, "fourth": null, "fourth_percent": 0, "nitrogen": 0}, "nominal_atomic_percent": {"Hf": 21.43, "La": 11.79, "O": 64.29, "Sc": 2.5}, "method": "One cell of this glass, which learned potentials quenched from the melt and DFT then relaxed. One cell's values scatter about the glass's. Springs kept the hot anions from pairing. So fast a quench leaves more disorder than a real glass has, and the composition may really crystallise or unmix. VASP then calculated the cells in r²SCAN+rVV10 at one k-point, without spin. A cell counts as relaxed if no force is over 0.15 eV/Å. A learned potential proposes how the ions follow a strain or a field, and directions in which it slides are pinned. That can leave one cell's modulus a fifth too high. The moduli are Voigt's averages, an upper bound. Neighbours are counted within 1.32 times the cation's usual distance to its three nearest anions, and their means are over the cations. The mean bond length averages each kind of bond's median. The formation energy is from the elements' crystals and molecules, whose runs had their own cutoff and k-meshes, with no correction. The electrons' responses are plain r²SCAN's. The spectrum is of independent electrons on a finer mesh, with the empty bands raised by HSE06's shift. Tauc's line is fitted where α is 30,000 to 200,000 per cm, and no gap is given where it ends well below the cells' lowest transitions. The index is at 633 nm, from ε∞ in a finite field, with that spectrum's dispersion.", "check_against_measurements": {"summary": "Against measurements on dense films and bulk glasses of oxides and oxynitrides, this method's mean error, and its root-mean-square error in a change, were: density 1% low and 5% (45 cases); Young's modulus 18% low and 21% (29 cases); index 1% high and 3% (34 cases); dielectric constant κ 3% low and 37% (76 cases); Tauc gap 13% low and 23% (31 cases, and 1 with no value). Over amorphous materials of all sorts, they were 1% high and 2% for 50 bond lengths, and 1% high and 13% for 53 coordination numbers. No formation energy or thermal conductivity was compared.", "properties": {"density": {"bar": "met", "least_change_taken_as_resolved": "12%"}, "Young's modulus": {"bar": "missed, with an error in a change of 21% (23% among films), against a bar of 11% and 64% for predicting no change", "least_change_taken_as_resolved": "26%"}, "refractive index": {"bar": "missed, with an error in a change of 4.1% among films, against a bar of 3.5% and 19% for predicting no change", "least_change_taken_as_resolved": "7%"}, "dielectric constant κ": {"bar": "missed, with an error in a change of 37% (45% among films), against a bar of 15% and 90% for predicting no change", "least_change_taken_as_resolved": "57%"}, "Tauc gap": {"bar": "missed, with an error in a change of 23%, against a bar of 9% and 39% for predicting no change", "least_change_taken_as_resolved": "26%"}, "mean bond length": {"bar": "missed, with an error in a change of 2.7% among films, against a bar of 2% and 22% for predicting no change", "least_change_taken_as_resolved": "4%"}, "mean coordination number": {"bar": "missed, with an error in a change of 13% (15% among films), against a bar of 10% and 69% for predicting no change", "least_change_taken_as_resolved": "17%"}}}, "known_limit": "In the comparison with measurements, five of nine films with much La or Zr had a calculated κ of 1.6 to 1.8 times the measured one, though two of LaLuO₃ had a third too little. So a rise in κ that comes from adding either may not be real.", "atoms_in_the_cell": {"Hf": 21, "La": 11, "O": 63, "Sc": 3}, "density_g_per_cm3": 8.041, "youngs_modulus_gpa": 134.71, "mean_coordination": 6.686, "mean_bond_length_angstrom": 2.246, "formation_energy_ev_per_atom": -3.762, "static_dielectric_constant": 20.932, "refractive_index": 2.084, "tauc_gap_ev": 5.378, "bulk_modulus_gpa": 125.031, "shear_modulus_gpa": 51.01, "electronic_dielectric_constant": 4.218, "hse06_gap_between_levels_at_gamma_ev": 5.105, "failures": [], "structure_from_the_learned_potential": {"cubic_cell_side_angstrom": 11.008, "positions_angstrom": {"Hf": [[1.452, 6.627, 8.619], [3.487, 7.878, 6.541], [8.983, 7.757, 9.569], [6.992, 0.424, 7.128], [7.254, 2.202, 9.893], [9.157, 2.404, 1.677], [5.007, 10.126, 9.329], [5.227, 5.583, 9.187], [1.719, 0.97, 0.21], [0.026, 5.955, 2.728], [7.031, 7.564, 7.074], [4.016, 2.479, 9.882], [3.108, 5.992, 0.945], [5.855, 3.799, 1.375], [8.431, 5.004, 4.403], [8.604, 5.605, 0.881], [9.051, 10.262, 3.975], [8.031, 9.963, 0.906], [4.823, 6.18, 4.174], [9.933, 0.714, 9.591], [3.742, 0.549, 5.372]], "La": [[2.206, 3.587, 7.018], [10.299, 7.634, 5.635], [0.449, 8.766, 0.668], [2.896, 3.266, 3.46], [2.115, 9.258, 3.594], [10.631, 1.653, 5.472], [4.55, 0.384, 1.725], [8.518, 4.38, 7.762], [1.478, 10.317, 7.754], [0.269, 4.082, 10.44], [6.917, 2.034, 4.409]], "O": [[8.053, 8.777, 4.895], [4.497, 2.418, 5.359], [10.81, 10.117, 4.931], [1.417, 7.778, 6.913], [7.136, 10.452, 2.785], [0.095, 7.858, 9.415], [6.606, 5.681, 0.99], [3.586, 9.136, 8.376], [1.7, 4.979, 2.098], [6.342, 9.566, 7.863], [3.175, 7.328, 4.608], [1.955, 10.533, 1.509], [7.988, 7.864, 0.51], [7.798, 3.501, 0.495], [9.283, 9.732, 10.276], [9.363, 1.297, 3.33], [8.333, 6.214, 6.102], [5.742, 10.984, 5.55], [10.475, 5.506, 4.613], [9.629, 9.742, 2.064], [8.377, 0.442, 5.648], [2.485, 1.164, 6.862], [1.997, 2.55, 9.585], [4.251, 3.751, 8.257], [1.933, 5.725, 10.356], [4.373, 10.087, 3.551], [10.831, 1.77, 0.412], [6.056, 5.682, 7.297], [4.407, 5.135, 2.449], [10.486, 6.655, 0.874], [6.347, 4.852, 4.708], [5.933, 9.705, 0.148], [0.722, 10.689, 9.973], [4.57, 6.915, 10.696], [3.028, 2.247, 1.045], [5.684, 7.64, 2.92], [4.435, 4.321, 10.851], [1.218, 3.195, 5.075], [5.515, 1.065, 8.789], [8.273, 0.958, 0.418], [6.675, 4.007, 9.238], [8.914, 8.214, 7.655], [10.108, 4.181, 1.543], [3.467, 6.402, 8.067], [0.3, 7.78, 3.4], [2.922, 9.71, 5.875], [6.825, 2.483, 6.857], [2.471, 7.725, 1.522], [2.604, 0.954, 3.833], [5.658, 2.08, 0.167], [0.469, 5.019, 8.084], [3.557, 0.351, 10.272], [8.059, 0.599, 8.829], [9.16, 5.711, 9.86], [6.914, 7.126, 9.075], [8.819, 6.177, 2.805], [8.941, 3.405, 5.53], [10.68, 0.838, 7.768], [9.315, 2.753, 9.388], [5.273, 2.424, 2.736], [3.76, 4.901, 5.437], [5.453, 7.792, 5.723], [7.833, 3.558, 2.909]], "Sc": [[6.065, 9.24, 4.19], [5.981, 7.586, 0.916], [5.331, 3.958, 6.418]]}}, "structure_relaxed_by_dft": {"cubic_cell_side_angstrom": 10.985, "positions_angstrom": {"Hf": [[1.457, 6.608, 8.592], [3.479, 7.857, 6.516], [8.987, 7.747, 9.564], [6.983, 0.409, 7.122], [7.24, 2.193, 9.859], [9.138, 2.396, 1.666], [4.983, 10.099, 9.321], [5.22, 5.577, 9.188], [1.716, 0.978, 0.206], [0.023, 5.944, 2.702], [7.021, 7.555, 7.072], [4.011, 2.477, 9.867], [3.106, 5.959, 0.945], [5.857, 3.778, 1.388], [8.411, 4.991, 4.389], [8.569, 5.589, 0.868], [9.043, 10.239, 3.955], [8.013, 9.943, 0.904], [4.817, 6.17, 4.17], [9.913, 0.714, 9.573], [3.727, 0.55, 5.354]], "La": [[2.202, 3.559, 7.008], [10.279, 7.605, 5.614], [0.465, 8.754, 0.664], [2.896, 3.253, 3.446], [2.091, 9.258, 3.594], [10.612, 1.642, 5.464], [4.531, 0.377, 1.725], [8.492, 4.406, 7.755], [1.449, 10.26, 7.729], [0.265, 4.095, 10.425], [6.913, 2.033, 4.424]], "O": [[8.044, 8.764, 4.897], [4.448, 2.43, 5.366], [10.802, 10.084, 4.926], [1.406, 7.755, 6.877], [7.128, 10.44, 2.791], [0.12, 7.862, 9.388], [6.572, 5.671, 0.968], [3.562, 9.116, 8.362], [1.686, 4.935, 2.056], [6.326, 9.528, 7.849], [3.169, 7.319, 4.578], [1.976, 10.513, 1.499], [7.976, 7.847, 0.516], [7.788, 3.496, 0.484], [9.262, 9.716, 10.252], [9.349, 1.304, 3.331], [8.312, 6.205, 6.068], [5.724, 10.966, 5.556], [10.45, 5.489, 4.581], [9.625, 9.738, 2.045], [8.361, 0.428, 5.631], [2.441, 1.154, 6.833], [1.988, 2.54, 9.567], [4.245, 3.742, 8.243], [1.943, 5.711, 10.32], [4.364, 10.075, 3.573], [10.806, 1.783, 0.418], [6.071, 5.667, 7.299], [4.402, 5.109, 2.45], [10.46, 6.642, 0.847], [6.332, 4.834, 4.708], [5.924, 9.694, 0.158], [0.721, 10.675, 9.953], [4.553, 6.92, 10.676], [3.037, 2.254, 1.033], [5.684, 7.629, 2.921], [4.425, 4.322, 10.831], [1.213, 3.202, 5.05], [5.501, 1.051, 8.767], [8.257, 0.958, 0.412], [6.656, 4.006, 9.231], [8.915, 8.172, 7.643], [10.08, 4.176, 1.548], [3.47, 6.4, 8.051], [0.284, 7.776, 3.365], [2.925, 9.69, 5.867], [6.807, 2.465, 6.864], [2.463, 7.692, 1.523], [2.582, 0.947, 3.807], [5.651, 2.081, 0.168], [0.453, 5.009, 8.057], [3.555, 0.349, 10.254], [8.039, 0.577, 8.819], [9.148, 5.692, 9.836], [6.904, 7.118, 9.079], [8.799, 6.167, 2.788], [8.925, 3.398, 5.515], [10.633, 0.812, 7.738], [9.287, 2.746, 9.363], [5.271, 2.397, 2.744], [3.76, 4.925, 5.454], [5.445, 7.762, 5.715], [7.79, 3.56, 2.881]], "Sc": [[6.059, 9.221, 4.19], [5.965, 7.581, 0.915], [5.322, 3.957, 6.42]]}}, "run_times": ["melt and quench on the learned potential PET-MAD-S 1.6 (with VASP's single points, to correct its pressure), 6 runs (98 to 101 atoms): 8,940 to 13,929 s each on 4 vCPUs (AMD EPYC).", "r²SCAN+rVV10 relaxation in VASP, 6 runs (98 to 101 atoms): 363 to 12,028 s each on 16 vCPUs (AMD EPYC, Intel Xeon).", "r²SCAN response to a field in VASP, 4 runs (98 to 101 atoms): 2,256 to 3,784 s each on 16 vCPUs (AMD EPYC, Intel Xeon).", "r²SCAN+rVV10 force constants in VASP, 4 runs (98 to 101 atoms): 871 to 2,076 s each on 16 vCPUs (AMD EPYC, Intel Xeon).", "r²SCAN+rVV10 elastic constants in VASP, 6 runs (98 to 101 atoms): 1,304 to 4,141 s each on 16 vCPUs (AMD EPYC, Intel Xeon).", "HSE06 levels in VASP, 4 runs (98 to 101 atoms): 256 to 661 s each on 16 vCPUs (AMD EPYC, Intel Xeon).", "r²SCAN optical spectrum in VASP, 4 runs (98 to 101 atoms): 968 to 1,320 s each on 16 vCPUs (AMD EPYC)."]}